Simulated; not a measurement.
{"series": "Ions by the loss of OSiH3 from SiFₙ(OSiH3), in the gas", "what_changes": "the number of F ligands, n", "about": "These values are gathered from the members' own records, and the series may have further members that aren't given here. A pair of members is compared in the methods that have both. The methods disagree on it if two put it in opposite orders, each by more than any stated margin, and it's otherwise too close to tell if one is within that margin. Signs are counted likewise. A percentage is null where the mean size is within the margin. Agreement between methods doesn't show that they're right.", "quantities": [{"quantity": "the threshold at 0 K of dissociative attachment, with the electron on what is lost, in eV", "methods_and_checks": ["A threshold is the least energy that an electron has to bring for the parts at rest, with no barrier or resonance calculated, and a negative one means that the step gives out energy. Single points in PySCF, in a triple-zeta basis with diffuse functions (quadruple zeta for CCSD(T)), on ωB97X-D3(BJ) structures, with a shared spin–orbit shift and, unless the value is vertical, zero-point energy. A member may never have been made. Each ion has the lowest form that any start reached. Other isomers weren't searched for, and may lie lower. Thresholds of attachment aren't checked against measurements."], "members": [{"member": "e⁻ + Si(OSiH3) → Si + SiH3O⁻", "ωB97M-V": 2.06, "PBE0-D3(BJ)": 2.01, "r²SCAN-D4": 1.95, "B2GP-PLYP-D3(BJ)": 2.06, "CCSD(T)": 1.96}, {"member": "e⁻ + SiF(OSiH3) → SiF + SiH3O⁻", "ωB97M-V": 2.55, "PBE0-D3(BJ)": 2.4, "r²SCAN-D4": 2.37, "B2GP-PLYP-D3(BJ)": 2.51, "CCSD(T)": 2.48}, {"member": "e⁻ + SiF2(OSiH3) → SiF2 + SiH3O⁻", "ωB97M-V": 0.23, "PBE0-D3(BJ)": 0.58, "r²SCAN-D4": 0.69, "B2GP-PLYP-D3(BJ)": 0.54, "CCSD(T)": 0.42}, {"member": "e⁻ + SiF3(OSiH3) → SiF3 + SiH3O⁻", "ωB97M-V": 3.02, "PBE0-D3(BJ)": 2.85, "r²SCAN-D4": 2.77, "B2GP-PLYP-D3(BJ)": 3.01, "CCSD(T)": 3.03}], "agreement": {"margin": 0.05, "all methods": {"on_each_member's_sign": {"agree": 4, "disagree": 0}, "on_each_pair's_order": {"agree": 6, "disagree": 0}}, "PBE0-D3(BJ) against ωB97M-V": {"on_each_member's_sign": {"agree": 4, "disagree": 0}, "on_each_pair's_order": {"agree": 6, "disagree": 0}, "mean_difference": -0.005, "mean_absolute_difference_as_percent_of_the_mean_size": 9.2, "mean_absolute_difference_in_changes_between_members_as_percent_of_their_mean_size": 18.7}, "r²SCAN-D4 against ωB97M-V": {"on_each_member's_sign": {"agree": 4, "disagree": 0}, "on_each_pair's_order": {"agree": 6, "disagree": 0}, "mean_difference": -0.02, "mean_absolute_difference_as_percent_of_the_mean_size": 12.7, "mean_absolute_difference_in_changes_between_members_as_percent_of_their_mean_size": 24.8}, "B2GP-PLYP-D3(BJ) against ωB97M-V": {"on_each_member's_sign": {"agree": 4, "disagree": 0}, "on_each_pair's_order": {"agree": 6, "disagree": 0}, "mean_difference": 0.065, "mean_absolute_difference_as_percent_of_the_mean_size": 4.6, "mean_absolute_difference_in_changes_between_members_as_percent_of_their_mean_size": 12.0}, "CCSD(T) against ωB97M-V": {"on_each_member's_sign": {"agree": 4, "disagree": 0}, "on_each_pair's_order": {"agree": 6, "disagree": 0}, "mean_difference": 0.0075, "mean_absolute_difference_as_percent_of_the_mean_size": 4.7, "mean_absolute_difference_in_changes_between_members_as_percent_of_their_mean_size": 10.7}}}, {"quantity": "the threshold at 0 K of dissociative ionisation, in eV", "methods_and_checks": ["A threshold is the least energy that an electron has to bring for the parts at rest, with no barrier or resonance calculated, and a negative one means that the step gives out energy. Single points in PySCF, in a triple-zeta basis with diffuse functions (quadruple zeta for CCSD(T)), on ωB97X-D3(BJ) structures, with a shared spin–orbit shift and, unless the value is vertical, zero-point energy. A member may never have been made. Each ion has the lowest form that any start reached. Other isomers weren't searched for, and may lie lower. The check that follows covers only the members that are marked as within it. On 16 measured thresholds of dissociative ionisation (of halomethanes, three hydrides and three carbonyls), ωB97M-V is off by a mean of 0.25 eV (2.1%), which passes the limit of 3% that was set beforehand, as do its trends."], "members": [{"member": "e⁻ + Si(OSiH3) → Si⁺ + SiH3O + 2 e⁻", "ωB97M-V": 13.12, "PBE0-D3(BJ)": 13.26, "r²SCAN-D4": 13.33, "B2GP-PLYP-D3(BJ)": 13.26, "CCSD(T)": 13.34}, {"member": "e⁻ + SiF(OSiH3) → SiF⁺ + SiH3O + 2 e⁻", "ωB97M-V": 12.87, "PBE0-D3(BJ)": 12.98, "r²SCAN-D4": 13.02, "B2GP-PLYP-D3(BJ)": 13.05, "CCSD(T)": 13.1}, {"member": "e⁻ + SiF2(OSiH3) → SiF2⁺ + SiH3O + 2 e⁻", "ωB97M-V": 14.18, "PBE0-D3(BJ)": 14.25, "r²SCAN-D4": 14.22, "B2GP-PLYP-D3(BJ)": 14.39, "CCSD(T)": 14.45}, {"member": "e⁻ + SiF3(OSiH3) → SiF3⁺ + SiH3O + 2 e⁻", "ωB97M-V": 15.19, "PBE0-D3(BJ)": 15.14, "r²SCAN-D4": 15.1, "B2GP-PLYP-D3(BJ)": 15.32, "CCSD(T)": 15.38}], "agreement": {"margin": 0.05, "all methods": {"on_each_member's_sign": {"agree": 4, "disagree": 0}, "on_each_pair's_order": {"agree": 6, "disagree": 0}}, "PBE0-D3(BJ) against ωB97M-V": {"on_each_member's_sign": {"agree": 4, "disagree": 0}, "on_each_pair's_order": {"agree": 6, "disagree": 0}, "mean_difference": 0.0675, "mean_absolute_difference_as_percent_of_the_mean_size": 0.7, "mean_absolute_difference_in_changes_between_members_as_percent_of_their_mean_size": 7.6}, "r²SCAN-D4 against ωB97M-V": {"on_each_member's_sign": {"agree": 4, "disagree": 0}, "on_each_pair's_order": {"agree": 6, "disagree": 0}, "mean_difference": 0.0775, "mean_absolute_difference_as_percent_of_the_mean_size": 0.9, "mean_absolute_difference_in_changes_between_members_as_percent_of_their_mean_size": 12.6}, "B2GP-PLYP-D3(BJ) against ωB97M-V": {"on_each_member's_sign": {"agree": 4, "disagree": 0}, "on_each_pair's_order": {"agree": 6, "disagree": 0}, "mean_difference": 0.165, "mean_absolute_difference_as_percent_of_the_mean_size": 1.2, "mean_absolute_difference_in_changes_between_members_as_percent_of_their_mean_size": 3.5}, "CCSD(T) against ωB97M-V": {"on_each_member's_sign": {"agree": 4, "disagree": 0}, "on_each_pair's_order": {"agree": 6, "disagree": 0}, "mean_difference": 0.228, "mean_absolute_difference_as_percent_of_the_mean_size": 1.6, "mean_absolute_difference_in_changes_between_members_as_percent_of_their_mean_size": 3.1}}}, {"quantity": "the threshold at 0 K of dissociative attachment, with the electron on what remains, in eV", "methods_and_checks": ["A threshold is the least energy that an electron has to bring for the parts at rest, with no barrier or resonance calculated, and a negative one means that the step gives out energy. Single points in PySCF, in a triple-zeta basis with diffuse functions (quadruple zeta for CCSD(T)), on ωB97X-D3(BJ) structures, with a shared spin–orbit shift and, unless the value is vertical, zero-point energy. A member may never have been made. Each ion has the lowest form that any start reached. Other isomers weren't searched for, and may lie lower. Thresholds of attachment aren't checked against measurements."], "members": [{"member": "e⁻ + Si(OSiH3) → Si⁻ + SiH3O", "ωB97M-V": 3.95, "PBE0-D3(BJ)": 3.62, "r²SCAN-D4": 3.51, "B2GP-PLYP-D3(BJ)": 4.01, "CCSD(T)": 3.82}, {"member": "e⁻ + SiF(OSiH3) → SiF⁻ + SiH3O", "ωB97M-V": 4.97, "PBE0-D3(BJ)": 4.51, "r²SCAN-D4": 4.42, "B2GP-PLYP-D3(BJ)": 4.95, "CCSD(T)": 4.91}, {"member": "e⁻ + SiF2(OSiH3) → SiF2⁻ + SiH3O", "ωB97M-V": 3.19, "PBE0-D3(BJ)": 3.18, "r²SCAN-D4": 3.27, "B2GP-PLYP-D3(BJ)": 3.48, "CCSD(T)": 3.43}, {"member": "e⁻ + SiF3(OSiH3) → SiF3⁻ + SiH3O", "ωB97M-V": 3.64, "PBE0-D3(BJ)": 3.61, "r²SCAN-D4": 3.7, "B2GP-PLYP-D3(BJ)": 3.91, "CCSD(T)": 3.92}], "agreement": {"margin": 0.05, "all methods": {"on_each_member's_sign": {"agree": 4, "disagree": 0}, "on_each_pair's_order": {"agree": 5, "disagree": 1}}, "PBE0-D3(BJ) against ωB97M-V": {"on_each_member's_sign": {"agree": 4, "disagree": 0}, "on_each_pair's_order": {"agree": 5, "disagree": 0, "too_close_to_tell": 1}, "mean_difference": -0.208, "mean_absolute_difference_as_percent_of_the_mean_size": 5.3, "mean_absolute_difference_in_changes_between_members_as_percent_of_their_mean_size": 29.2}, "r²SCAN-D4 against ωB97M-V": {"on_each_member's_sign": {"agree": 4, "disagree": 0}, "on_each_pair's_order": {"agree": 5, "disagree": 1}, "mean_difference": -0.213, "mean_absolute_difference_as_percent_of_the_mean_size": 7.2, "mean_absolute_difference_in_changes_between_members_as_percent_of_their_mean_size": 42.3}, "B2GP-PLYP-D3(BJ) against ωB97M-V": {"on_each_member's_sign": {"agree": 4, "disagree": 0}, "on_each_pair's_order": {"agree": 6, "disagree": 0}, "mean_difference": 0.15, "mean_absolute_difference_as_percent_of_the_mean_size": 4.1, "mean_absolute_difference_in_changes_between_members_as_percent_of_their_mean_size": 20.2}, "CCSD(T) against ωB97M-V": {"on_each_member's_sign": {"agree": 4, "disagree": 0}, "on_each_pair's_order": {"agree": 5, "disagree": 1}, "mean_difference": 0.0825, "mean_absolute_difference_as_percent_of_the_mean_size": 4.5, "mean_absolute_difference_in_changes_between_members_as_percent_of_their_mean_size": 27.1}}}]}